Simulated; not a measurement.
{"formula": "Zr4NbGa3", "space_group": "I4/mcm", "property": "magnetic ground state among collinear orders", "method": {"name": "r²SCAN", "program": "dft", "known_error": "On metals with no moment on V to Ni or in an f shell in our tests, it told rightly whether a magnet has a net moment or is an antiferromagnet in 4 of 7, gave moments to 7 of 18 that have no magnetic order, and made weak magnets' moments several times too large. Its competing phases and elements may have used one too. Put on one zero, their energies agreed within 0.13 meV per atom in nine of ten, but about one magnetic run in fifty ended in another state."}, "notes": ["The moments are spins alone, and a site's is that within a sphere whose radius is about 0.4 of its atom's shortest bond."], "caution": "Some of these results are doubtful; see the notes after them.", "values": {"magnetic_order": "antiferromagnetic", "kind_of_order_is_decided_in_this_method": false, "net_moment_μB_per_formula_unit": 0.0, "site_moments_μB": {"Zr": [0.33, -0.33], "Nb": [0.12, -0.12]}, "list_of_orders": [{"order": "the ground state's order (spins opposed in none of the Zr–Zr pairs at 3.18 Å, all at 3.41 Å and all at 3.58 Å)", "energy_meV_per_magnetic_atom": -2.7}, {"order": "parallel spins", "energy_meV_per_magnetic_atom": 0}, {"order": "spins opposed in none of the Zr–Zr pairs at 3.18 Å, all at 3.41 Å and half at 3.58 Å (0.3 μB on only 3/4 of the Zr)", "energy_meV_per_magnetic_atom": 13.3}, {"order": "spins opposed in all of the Zr–Zr pairs at 3.41 Å (0.3 μB on only half of the Zr)", "energy_meV_per_magnetic_atom": 13.5}]}, "structure": {"cell": {"a": 10.781, "c": 5.317}, "sites": [["Zr", "16k", 0.0811, 0.2212, 0], ["Nb", "4b", 0, 0.5, 0.25], ["Ga", "4a", 0, 0, 0.25], ["Ga", "8h", 0.1581, 0.6581, 0]], "relaxed_in": "r²SCAN", "starting_structure": "a calculated one from the Materials Project"}, "ground_state": {"method": "r²SCAN", "program": "dft", "energy_above_hull_meV_per_atom": 1}, "notes_on_the_results": {"notes": ["By their coarse meshes of k-points, the list's energies can be several meV off.", "The magnetic order is undecided, since the lowest states are too close to rank with confidence. One of them has a net moment of 2.0 μB per formula unit, and the values are for another. Spins are parallel out to 3.18 Å, and opposed in all of the Zr–Zr pairs at 3.41 Å and in all at 3.59 Å. DFT often gives a metal weak moments that the real one lacks, so this one's may not be real.", "This is the lowest state found from 32 collinear starts. The list's distances and energies, per Zr, are from rougher runs with fewer k-points, on the structure relaxed from parallel spins. With the two compared states relaxed and with the full k-points, this state lies 2.5 meV per Zr below parallel spins. The list leaves out further states, from +13.9 up."]}}